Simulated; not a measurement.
{"formula": "Y2ScZr", "space_group": "P4mm", "property": "orbital make-up of the electronic states", "method": {"name": "r²SCAN, with Löwdin's projections of the states", "program": "our DFT code", "known_error": "In our tests on 61 crystals, our DFT code and VASP agreed within 0.05 eV on a centre and 1 point on a share nine times in ten, but another choice of orbitals often changes a share by 10 to 60% of itself, and typically moves a centre by 0.1 eV, or by 0.3 for an early metal's d and 0.7 for a metal's p."}, "notes": ["Our DFT code projects the states on free atoms' orbitals, made orthogonal by Löwdin's method, and our own script averages over energy, so counts and shares are approximate.", "A shell's centre is the mean energy of the middle 80% of its filled states, over all its element's atoms, and its marks are the means around their 10% and 90% points. Its count includes its share of the bonds, so a formally empty shell has one too.", "Energies are from the Fermi level, and states are counted down to −17 eV. A shell may have gaps between its marks, so its centre is a mean and needn't be a level. Weight in a distant band can pull a mark far out, and the centre too.", "Densities of states are of both spins, and are converged to about 5%, except beside narrow peaks and in dips. Those at the Fermi level are averaged over about 0.1 eV, so beside a steep edge they take in its tail.", "The rest of the states lies in shells that aren't named, such as most elements' outer s, or in no orbital, as between the atoms. Most metals' empty p shells aren't projected on, so their neighbours' counts and shares take in part of that weight.", "The d shells of Y and Sc are wide enough to take in part of the neighbours' states, so their weight in the filled states and at the Fermi level can be too high."], "caution": "The crystal's structure or ground state is in some doubt; see the notes after the results.", "structure": {"cell": {"a": 3.397, "c": 9.819}, "sites": [["Y", "1a", 0, 0, 0], ["Y", "1b", 0.5, 0.5, 0.2841], ["Sc", "1a", 0, 0, 0.5442], ["Zr", "1b", 0.5, 0.5, 0.7571]], "relaxed_in": "r²SCAN", "starting_structure": "a calculated one from the Alexandria database"}, "values": {"filled_shells": {"Y 4d": {"electrons_per_atom": 2.1, "centre_eV": -1.02, "lower_mark_eV": -2.2, "upper_mark_eV": -0.2}, "Sc 3d": {"electrons_per_atom": 1.7, "centre_eV": -0.88, "lower_mark_eV": -2.0, "upper_mark_eV": -0.2}, "Zr 4d": {"electrons_per_atom": 3.1, "centre_eV": -1.05, "lower_mark_eV": -2.1, "upper_mark_eV": -0.3}}, "states_at_the_fermi_level_per_eV_per_atom": 1.3, "mean_states_per_eV_per_atom_in_ranges_from_the_fermi_level": {"−1.5 to 0 eV": 1.25, "−0.3 to 0 eV": 1.28, "0 to 0.3 eV": 1.3, "0 to 1.5 eV": 1.5}, "shares_at_the_fermi_level_percent": {"Y 4d": 50, "Zr 4d": 19, "Sc 3d": 16, "the rest": 14}, "states_at_the_fermi_level_per_eV_per_atom_of_its_element": {"Y 4d": 1.29, "Sc 3d": 0.86, "Zr 4d": 1.01}}, "ground_state": {"method": "r²SCAN", "program": "our DFT code", "energy_above_hull_meV_per_atom": 124, "magnetic_order": "antiferromagnetic"}, "notes_on_the_results": {"notes": ["Within 1.5 eV of the Fermi level the density of states, per eV and atom and averaged over about 0.1 eV, is highest (1.81) at +0.45 eV. Within 1.5 eV of the Fermi level it is lowest (0.85) at −1.40 eV.", "The remaining notes are on the crystal's structure and ground state.", "DFT often gives a metal weak moments that the real one lacks, so this one's may not be real.", "In its magnetic order, a distortion strains the crystal by up to 0.2%, which is averaged out in the structure that is given."]}, "run_times": {"this_property": ["Our DFT code, r²SCAN single point with density of states, 2 runs (8 atoms, 8×8×8 k-mesh, 14×14×14 k-mesh for the density of states, spin-polarised): 3.1 to 4.5 min each on 16 vCPUs (Intel Xeon)."]}}